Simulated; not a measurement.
{"molecule": "Hf(SH)4", "what": "The cross section and rate for the ionisation of tetrakis(sulfanyl)hafnium by electrons, with its polarisability, in the gas", "formula": "H4HfS4", "ligands": {"SH": "sulfanyl"}, "about": "Each species is calculated as one molecule in vacuum, in its lowest form found. Molecules are chosen to fill series, and some have never been made.", "series": ["The ions of M(SH)4, in the gas", "The ions of HfX4, in the gas", "The ions of HfH₄₋ₙ(SH)ₙ, in the gas", "The ions of Hf(SH)ₙ, in the gas"], "method": {"structure": "The lowest form found of the neutral, a singlet, from starts that the learned potential OrbMol-v2 proposed. It was relaxed in ωB97X-D3(BJ), in PySCF.", "cross_section": "The binary-encounter-Bethe (BEB) model of Kim and Rudd (Phys. Rev. A 50, 3954), a formula with no fitted constant, on the binding and kinetic energies of Hartree–Fock orbitals from PySCF 2.15.1. Those are in def2-TZVP. The level with the largest share (96%) of the orbital that ωB97X-D3(BJ)'s ion lacks is moved to ωB97M-V's vertical ionisation energy, as is any that lies above that, and the others keep Hartree–Fock's energies, which are often too deep. The rates depend strongly on those levels, so they're rougher than the peak. It's the total over all the ions that a collision gives, but leaves out excitation followed by autoionisation. Orbitals of like energies are listed together. Atoms beyond Ne have that basis uncontracted, and SBKJC core potentials, after Huo and Kim (Chem. Phys. Lett. 319, 576). Ionisation from those cores is left out.", "on_G₀W₀'s_levels": "The same sum, on ωB97X-D3(BJ)'s orbitals in that basis, with their binding energies from PySCF's G₀W₀ (density-fitted, by analytic continuation), and with no level moved. Each estimates a band of the photoelectron spectrum, without spin–orbit coupling, though beyond about 20 eV a real band often breaks up into satellites. Levels that DFT puts deeper than 40 eV only keep DFT's energies, and are marked so. A level's make-up is Löwdin's, in the free atoms' orbitals.", "dipole_and_polarisability": "ωB97M-V without its VV10 term, in PySCF, with all electrons in x2c-TZVPPall and diffuse functions. The polarisability is the electronic part alone, from the dipole in small static fields."}, "checks_against_measurements": ["On 1 measured peak cross section of a transition metal's compound, BEB on Hartree–Fock's levels is off by 0.30 Å² (2.0%), but that is too few to judge. BEB on G₀W₀'s levels is off by 9.7%.", "The rates, and the cross sections away from the peak, aren't checked.", "On 23 measured first photoelectron bands of transition metals' compounds (mostly closed shells), G₀W₀ is off by a mean of 0.25 eV (2.6%) and at most 0.7 eV, which passes the limit of 5% that was set beforehand. Their deeper levels aren't checked.", "On 16 measured polarisabilities (of hydrides, halides, three metallocenes and OsO4), ωB97M-V is off by a mean of 0.31 Å³ (3.6%), which passes the limit of 6% that was set beforehand, as do its trends. It had no case like this one, so this counts as unchecked."], "vertical_ionisation_energy_eV": {"ωB97M-V": 9.96, "PBE0-D3(BJ)": 9.49, "r²SCAN-D4": 9.23, "B2GP-PLYP-D3(BJ)": 9.77, "CCSD(T)": 9.95}, "Hartree–Fock_orbitals_[binding_eV,kinetic_eV,electrons]": [[10.6, 17.9, 4, "moved to the ionisation energy"], [11.0, 17.8, 2], [11.4, 17.0, 2], [11.9, 22.0, 6], [12.9, 18.2, 2], [15.2, 18.4, 8], [26.0, 13.1, 6], [26.5, 11.7, 2], [46.5, 43.2, 6], [83.2, 33.2, 2]], "BEB_cross_section_Å²": {"10 eV": 0.0143, "12 eV": 1.0, "15 eV": 3.97, "20 eV": 9.04, "30 eV": 15.0, "50 eV": 18.9, "70 eV": 19.3, "100 eV": 18.1, "200 eV": 13.6, "500 eV": 7.68, "1000 eV": 4.58}, "its_peak": {"eV": 63, "Å²": 19.3}, "BEB_rate_coefficient_for_Maxwellian_electrons_m³_per_s": {"kT = 2 eV": {"value": 6.2e-16, "with_the_methods'_highest_and_lowest_ionisation_energies": [6.2e-16, 8.2e-16]}, "kT = 3 eV": {"value": 5.1e-15, "with_the_methods'_highest_and_lowest_ionisation_energies": [5.1e-15, 6e-15]}, "kT = 5 eV": {"value": 3.2e-14, "with_the_methods'_highest_and_lowest_ionisation_energies": [3.2e-14, 3.5e-14]}, "kT = 10 eV": {"value": 1.5e-13, "with_the_methods'_highest_and_lowest_ionisation_energies": [1.5e-13, 1.6e-13]}}, "on_G₀W₀'s_levels": {"G₀W₀_levels_[binding_eV,kinetic_eV,electrons,make-up]": [[10.1, 18.2, 4, "95% S 3p"], [10.4, 18.3, 2, "83% S 3p"], [10.8, 17.8, 2, "88% S 3p"], [11.1, 22.3, 6, "80% S 3p"], [12.1, 18.3, 2, "80% S 3p"], [14.3, 18.5, 8, "56% S 3p, 24% H 1s"], [22.1, 13.2, 6, "72% S 3s"], [22.4, 11.7, 2, "68% S 3s"], [42.2, 43.1, 6, "98% Hf 5p", "DFT's"], [74.5, 33.6, 2, "98% Hf 5s", "DFT's"]], "BEB_cross_section_Å²": {"12 eV": 1.45, "15 eV": 4.94, "20 eV": 10.4, "30 eV": 17.0, "50 eV": 21.2, "70 eV": 21.3, "100 eV": 19.9, "200 eV": 14.9, "500 eV": 8.32, "1000 eV": 4.94}, "its_peak": {"eV": 61, "Å²": 21.5}, "BEB_rate_coefficient_for_Maxwellian_electrons_m³_per_s": {"kT = 2 eV": 7.7e-16, "kT = 3 eV": 6.1e-15, "kT = 5 eV": 3.7e-14, "kT = 10 eV": 1.8e-13}, "agreement": "Its first level, at 10.07 eV, is 1% above ωB97M-V's vertical ionisation energy without its spin–orbit shift. Its peak is 11% above that on Hartree–Fock's levels, and its rate at kT = 3 eV is 21% above theirs."}, "in_ωB97M-V": {"dipole_moment_D": 0.01, "mean_polarisability_Å³": 19.1}, "atoms_in_ωB97X-D3(BJ)_Å": "Hf 0.000 0.000 0.000; S -1.642 1.766 0.051; H -0.678 2.617 0.451; S -0.950 -1.924 -1.103; H -1.738 -2.117 -0.028; S 1.958 0.719 -1.212; H 1.154 1.164 -2.197; S 0.628 -0.564 2.260; H 1.266 -1.650 1.784", "run_times": ["ωB97X-D3(BJ) relaxations of a neutral species, with its vibrations, and its single points in four functionals and with spin–orbit coupling, and its ions at that structure, its Hartree–Fock orbitals and its dipole in small fields, in PySCF (9 atoms): 880 s on 8 vCPUs (AMD EPYC).", "ωB97X-D3(BJ) single points of a neutral and its cation, with the neutral's Hartree–Fock orbitals and G0W0 levels, in PySCF (9 atoms): 85 s on 8 vCPUs (Intel Xeon)."]}